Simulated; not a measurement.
{"formula": "Am2Ge", "space_group": "P-62m", "property": "relaxed structure and formation energy", "method": {"name": "r²SCAN", "program": "dft", "known_error": "On compounds of Pa to Cm in our tests, with or without rVV10, it missed over 50 measured formation enthalpies by 0.07 to 0.08 eV per atom and 147 volumes by 2.2% on average."}, "notes": ["DFT took every step of the relaxation. No distortion of lower symmetry was looked for, except any that an order of spins or orbitals brings, so the crystal may be unstable against one.", "The values with spin–orbit coupling rest on a further run, with no atom moved and the spins started along c. All the others leave it out. With Pa to Cm we haven't tested the coupling's effect on the formation energy against measurement, and it can differ much between functionals and between programs.", "The hull is built from a list of measured and predicted phases of these elements, in the same method. Most of those were relaxed by a learned potential and then loosely by DFT, which in a few left the potential's cell as it was.", "In our tests the cohesive energies of Th to Cm missed by up to 1 eV per atom.", "The density takes Am's mass number as 243.", "The states at the Fermi level are averaged over about 0.1 eV.", "A label such as Am1 counts that element's sites, in the structure's order.", "Nearly all the compounds of Am from which the hull is built are copies of like elements' compounds, so a missing competing phase is likelier than usual.", "A partly filled 5f shell has several states in r²SCAN, and a calculation can end in one that is up to 0.1 eV per atom above the lowest, with another gap and another ranking of the magnetic orders. In our tests, r²SCAN's volumes for metals with moments on americium ran from 4 to 15% too large. In our tests against measurement, r²SCAN bound trivalent americium too weakly, by about 0.8 eV for each Am atom, and tetravalent by 0.4. So it can make americium divalent where it really isn't.", "The moments on americium are the spins alone, without the orbital moment. In trivalent americium, the usual kind, the orbital moment cancels the spin, so americium may really have no moment.", "Americium has no stable isotope, so this crystal is radioactive.", "DFT can miss strong correlation in the 5f bands of americium, so the real states at the Fermi level may be quite different.", "r²SCAN can give a metal moments that are too large, or that the real one lacks, and can choose the wrong order."], "caution": "Some of these results are doubtful; see the notes after them.", "structure": {"cell": {"a": 7.93, "c": 4.508}, "sites": [["Am", "3f", 0.4083, 0, 0], ["Am", "3g", 0.7398, 0, 0.5], ["Ge", "1a", 0, 0, 0], ["Ge", "2d", "1/3", "2/3", 0.5]], "relaxed_in": "r²SCAN", "before_relaxation": {"source": "a guess, made by putting other elements into another crystal's structure, with its cell estimated from like compounds, by learned potentials and a fit to DFT's volumes", "space_group": "P-62m", "cell": {"a": 8.107, "c": 4.422}, "sites": [["Am", "3f", 0.4102, 0, 0], ["Am", "3g", 0.7342, 0, 0.5], ["Ge", "1a", 0, 0, 0], ["Ge", "2d", "1/3", "2/3", 0.5]]}}, "values": {"formation_energy_eV_per_atom": -0.617, "energy_above_hull_meV_per_atom": 12, "cohesive_energy_eV_per_atom": 3.44, "band_gap_eV": 0.0, "states_at_fermi_level_per_eV_per_atom": 0.81, "unenhanced_sommerfeld_coefficient_mJ_per_K2_per_mol_of_atoms": 1.91, "density_g_per_cm3": 11.34, "volume_Å3_per_atom": 27.28, "magnetic_order": "ferromagnetic", "kind_of_order_is_decided_in_this_method": true, "net_moment_μB_per_formula_unit": 14.01, "formation_energy_with_spin_orbit_eV_per_atom": -0.644, "band_gap_with_spin_orbit_eV": 0.0, "states_at_fermi_level_with_spin_orbit_per_eV_per_atom": 1.06, "dimensions_of_bonding": 3, "is_polar": false, "nearest_neighbours_Å": {"Am–Ge": 2.98}, "neighbours": {"Am1": "5 Ge (1 at 3.24 and 4 at 3.29 Å) and 6 Am (2 at 3.46 and 4 at 3.62 Å)", "Am2": "4 Ge (2 at 2.98 and 2 at 3.06 Å) and 8 Am (2 at 3.46, 2 at 3.57 and 4 at 3.62 Å)", "Ge1": "9 Am (6 at 3.06 and 3 at 3.24 Å) [tricapped trigonal prism]", "Ge2": "9 Am (3 at 2.98 and 6 at 3.29 Å) [tricapped trigonal prism]"}, "lowest_mixture_of_other_formulas": [{"formula": "Am5Ge3", "space_group": "I4/mcm", "share_of_atoms": 0.667, "formation_energy_eV_per_atom": -0.656, "structure_is_by_analogy": true}, {"formula": "Am3Ge", "space_group": "P6_3/mmc", "share_of_atoms": 0.333, "formation_energy_eV_per_atom": -0.443, "structure_is_by_analogy": true}], "energy_above_that_mixture_meV_per_atom": -32}, "notes_on_the_results": {"notes": ["The formation energy is relative to distorted double hcp Am (antiferromagnetic in r²SCAN, unlike the real metal) and diamond Ge.", "The crystal lies 12 meV per atom above another structure of this formula, one built by analogy with a form of Eu₂Ge, in space group Pnma. That structure has a formation energy of −0.629 eV per atom and 26.5 Å³ per atom, and is listed with 12 atoms in its primitive cell. On its own mesh of k-points, that structure's gap is zero in r²SCAN.", "The relaxed crystal is itself among the listed phases, one built by analogy with a form of Nd₂Ge.", "Spin–orbit coupling's change in the states at the Fermi level is so large that it may come from a sharp peak in the density of states, and is then unreliable."]}, "run_times": {"relaxation_and_ground_state": ["r²SCAN single point, 6 runs (9 atoms, spin-polarised): from 64 s (45 k-points) to 3.6 min (200 k-points, light settings) on 4 vCPUs (Intel Xeon), summing to 15 min.", "r²SCAN single point, 7 runs (spin-polarised): from 32 s (18 atoms, 100 k-points, light settings) to 3.2 min (18 atoms, 144 k-points, light settings) on 16 vCPUs (Intel Xeon), summing to 12 min.", "r²SCAN relaxation, 2 runs (spin-polarised): 3.0 min (9 atoms, 225 k-points, 5 steps) and 5.5 min (18 atoms, 72 k-points, 6 steps) on 16 vCPUs (Intel Xeon).", "r²SCAN single point with band energies, 2 runs (9 atoms, 539 k-points, spin-polarised): 87 s (bands at 12 k-points) and 2.5 min (bands at 116 k-points) on 16 vCPUs (Intel Xeon).", "r²SCAN single point with density of states (9 atoms, 112 k-points, 896-point k-mesh for the density of states, spin-polarised): 46 s on 16 vCPUs (Intel Xeon).", "r²SCAN+SOC single point with density of states (9 atoms, 112 k-points, 896-point k-mesh for the density of states): 7.5 min on 16 vCPUs (Intel Xeon).", "Together these used 9.8 vCPU-hours."]}}